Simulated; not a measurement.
{"formula": "Sr3Ga3TaSi2O14", "space_group": "P321", "property": "relaxed structure and ground state", "method": {"name": "r²SCAN+D3", "program": "dft", "in_general": "The crystal is relaxed with density functional theory in a plane-wave PAW code, using r²SCAN+D3, with spin. That is r²SCAN, a meta-GGA functional, with the D3(BJ) correction for dispersion forces. DFT starts from a learned potential's guess (PET-MAD or PET-OMat) where that lies near the starting structure, and from the starting structure too where the guess goes far. A few collinear magnetic orders are tried wherever a moment survives, and the relaxation keeps the starting symmetry unless such an order lowers it. All this is at 0 K, for perfectly ordered crystals, without zero-point energy, spin–orbit coupling or a Hubbard U. D3 adds an attraction between pairs of atoms, whose strength goes by their elements and their numbers of neighbours. It is used with Becke–Johnson damping and without its three-body term. D4 has one, but its pair terms differ too, since they depend on charges and have other fitted numbers. In the binding between layers, chains or molecules, that difference outweighed the triples in about half of 38 crystals that we compared. For some elements the pairs' strength can change abruptly with the number of neighbours, which put steps of up to 75 meV per atom in the energies of their measured crystals as we scaled the cells. Such steps turned up with Cr, Mn, Fe, Co, Ni, Ge, Mo, Tc, Ru, Pd, In, Sn, W, Re, Tl and Pb, though seldom with some of them."}, "structure": {"cell": {"a": 8.271, "c": 5.066}, "sites": [["Sr", "3e", 0.4292, 0, 0], ["Ga", "3f", 0.7465, 0, 0.5], ["Ta", "1a", 0, 0, 0], ["Si", "2d", "1/3", "2/3", 0.5364], ["O", "2d", "1/3", "2/3", 0.2215], ["O", "6g", 0.0937, 0.2222, 0.2315], ["O", "6g", 0.167, 0.6935, 0.6704]], "relaxed_in": "r²SCAN+D3", "starting_structure": "a measured one from the Crystallography Open Database", "before_relaxation": {"space_group": "P321", "cell": {"a": 8.293, "c": 5.078}, "sites": [["Sr", "3e", 0.4292, 0, 0], ["Ga", "3f", 0.7464, 0, 0.5], ["Ta", "1a", 0, 0, 0], ["Si", "2d", "1/3", "2/3", 0.5341], ["O", "2d", "1/3", "2/3", 0.219], ["O", "6g", 0.0945, 0.2208, 0.2307], ["O", "6g", 0.1675, 0.6933, 0.669]]}}, "values": {"volume_Å3_per_atom": 13.05, "density_g_per_cm3": 5.16, "formation_energy_eV_per_atom": -2.96, "band_gap_eV": 4.75, "least_direct_gap_eV": 4.82, "magnetic_order": "none"}, "measured": ["Measured at an unlisted temperature: a = 8.293 Å and c = 5.078 Å (Takeda et al., Materials Research Bulletin 35, 245, 2000; COD 1526739). The relaxed volume is 0.8% smaller. In the measured cell, the relaxed fractional coordinates put every atom within 0.02 Å of its measured place."], "notes_on_the_results": {"notes": ["Relaxed Sr₃Ga₃TaSi₂O₁₄: space group P321, 23 atoms in the primitive cell, 13.05 Å³ per atom, 5.16 g/cm³", "Neighbours: Sr has 8 O at 2.50 to 2.90 Å. Ga has 4 O (2 at 1.82 and 2 at 1.86 Å) [GaO₄ tetrahedron, angles 104 to 129°]. Ta has 6 O at 1.98 Å [TaO₆ octahedron, angles 86 to 98°]. Si has 4 O (1 at 1.60 and 3 at 1.65 Å) [SiO₄ tetrahedron, angles 104 to 114°]. O1 has 1 Si at 1.60 Å and 3 Sr at 2.70 Å. O2 has 1 Ga at 1.82 Å, 1 Ta at 1.98 Å (Ga–O–Ta 120°) and 1 Sr at 2.50 Å. O3 has 1 Si at 1.65 Å, 1 Ga at 1.86 Å (Si–O–Ga 128°) and 2 Sr at 2.54 and 2.90 Å. The shortest Ga–Si distance is 3.15 Å, Ga–Ta 3.29 Å, Sr–Si 3.40 Å, Sr–Ta 3.55 Å, Ga–Ga 3.63 Å and Sr–Ga 3.65 Å.", "Formation energy: −2.960 eV per atom, from fcc Sr (space group Fm-3m, ferromagnetic in r²SCAN+D3, unlike the real metal; the moments lower it by about 8 meV per atom), α-Ga (space group Cmce), bcc Ta (space group Im-3m), Si (space group Fd-3m) and O₂ molecules.", "Magnetism: no moments survive from a start with parallel spins.", "Band gap (r²SCAN+D3): 4.75 eV, indirect, from a point near k = (0, 0, 0.33) to Γ. The least direct gap is 4.82 eV, at Γ. Here k is in the reciprocal axes of the conventional cell."]}, "run_times": {"this_calculation": ["r²SCAN+D3 single point, 2 runs (23 atoms): 23 s (36 k-points, spin-polarised) and 48 s (180 k-points) on 4 vCPUs.", "r²SCAN+D3 relaxation (23 atoms, 36 k-points, 5 steps): 23 s on 4 vCPUs (AMD EPYC).", "r²SCAN+D3 single point with band energies, 2 runs (23 atoms, 36 k-points): 9 s (bands at 35 k-points) and 10 s (bands at 57 k-points) on 16 vCPUs (AMD EPYC).", "s-dftd3, D3 dispersion energies at several volumes (23 atoms): 1 s on 4 vCPUs (Intel Xeon).", "Together these used 11 vCPU-minutes."]}}